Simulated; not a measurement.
{"formula": "LaPdGa2", "space_group": "R-3m", "property": "Bader charges", "method": {"name": "r²SCAN, with Bader's analysis of the density", "program": "our DFT code", "known_error": "In our tests on over 100 crystals, our DFT code's and VASP's mean charges of an element differed by 0.01 e in the median, and by about 0.3 e at most, in perchlorates, where our DFT code's match a calculation with all the electrons."}, "notes": ["A Bader charge is not an oxidation state: in a salt it's usually smaller, and in an alloy it also counts how the atoms share the space.", "Our own script averages the atoms' charges, and gives any maximum of the density on a bond between two like atoms of a non-metal or metalloid to those atoms.", "Electrons between the atoms, as in an electride, count as an atom's unless the density has a maximum there."], "caution": "The crystal's structure or ground state is in some doubt; see the notes after the results.", "structure": {"cell": {"a": 4.281, "c": 16.211}, "sites": [["La", "3a", 0, 0, 0], ["Pd", "3b", 0, 0, 0.5], ["Ga", "6c", 0, 0, 0.2108]], "relaxed_in": "r²SCAN", "starting_structure": "a calculated one from the Alexandria database"}, "values": {"mean_charges_e": {"La": 1.47, "Pd": -0.98, "Ga": -0.24}, "mean_basin_volumes_Å3": {"La": 24.0, "Pd": 22.7, "Ga": 19.5}}, "ground_state": {"method": "r²SCAN", "program": "our DFT code", "energy_above_hull_meV_per_atom": 59, "magnetic_order": "none"}, "notes_on_the_results": {"notes": ["The remaining notes are on the crystal's structure and ground state.", "Another structure of this formula, one built by analogy with a form of LaNiGa₂, in space group Cmmm, lies 28 meV per atom below the crystal."]}, "run_times": {"this_property": ["Our DFT code, r²SCAN single point with Bader charges (4 atoms, 2,560 k-points): 40 s on 4 vCPUs (Intel Xeon)."]}}